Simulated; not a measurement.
{"formula": "Zr5H8", "space_group": "I4/m", "property": "orbital make-up of the electronic states", "method": {"name": "r²SCAN, with Löwdin's projections of the states", "program": "our DFT code", "known_error": "In our tests on 61 crystals, our DFT code and VASP agreed within 0.05 eV on a centre and 1 point on a share nine times in ten, but another choice of orbitals often changes a share by 10 to 60% of itself, and typically moves a centre by 0.1 eV, or by 0.3 for an early metal's d and 0.7 for a metal's p."}, "notes": ["Our DFT code projects the states on free atoms' orbitals, made orthogonal by Löwdin's method, and our own script averages over energy, so counts and shares are approximate.", "A shell's centre is the mean energy of the middle 80% of its filled states, over all its element's atoms, and its marks are the means around their 10% and 90% points. Its count includes its share of the bonds, so a formally empty shell has one too.", "Energies are from the Fermi level, and states are counted down to −12 eV, or −17 for Zr 4d. A shell may have gaps between its marks, so its centre is a mean and needn't be a level. Weight in a distant band can pull a mark far out, and the centre too.", "Densities of states are of both spins, and are converged to about 5%, except beside narrow peaks and in dips. Those at the Fermi level are averaged over about 0.1 eV, so beside a steep edge they take in its tail.", "The rest of the states lies in shells that aren't named, such as most elements' outer s, or in no orbital, as between the atoms. Most metals' empty p shells aren't projected on, so their neighbours' counts and shares take in part of that weight."], "values": {"filled_shells": {"Zr 4d": {"electrons_per_atom": 3.1, "centre_eV": -2.7, "lower_mark_eV": -6.7, "upper_mark_eV": -0.5}, "H 1s": {"electrons_per_atom": 1.1, "centre_eV": -6.2, "lower_mark_eV": -7.9, "upper_mark_eV": -4.6}}, "states_at_the_fermi_level_per_eV_per_atom": 0.24, "mean_states_per_eV_per_atom_in_ranges_from_the_fermi_level": {"−1.5 to 0 eV": 0.39, "−0.3 to 0 eV": 0.24, "0 to 0.3 eV": 0.26, "0 to 1.5 eV": 0.4}, "shares_at_the_fermi_level_percent": {"Zr 4d": 95, "H 1s": 1, "the rest": 5}, "states_at_the_fermi_level_per_eV_per_atom_of_its_element": {"Zr 4d": 0.6, "H 1s": 0.002}}, "structure": {"cell": {"a": 7.526, "c": 4.804}, "sites": [["Zr", "2a", 0, 0, 0], ["Zr", "8h", 0.1899, 0.4039, 0], ["H", "16i", 0.0997, 0.1997, 0.2514]], "relaxed_in": "r²SCAN", "starting_structure": "a calculated one from the Open Quantum Materials Database"}, "ground_state": {"method": "r²SCAN", "program": "our DFT code", "energy_above_hull_meV_per_atom": 4, "magnetic_order": "none"}, "notes_on_the_results": {"notes": ["Within 1.5 eV of the Fermi level the density of states, per eV and atom and averaged over about 0.1 eV, is highest (0.70) at −0.85 eV. It stays above half of that from −1.43 to −0.68 eV. Within 1.5 eV of the Fermi level it is lowest (0.24) at +0.10 eV."]}, "run_times": {"this_property": ["Our DFT code, r²SCAN single point with density of states (13 atoms, 9×9×9 k-mesh, 16×16×16 k-mesh for the density of states): 39 s on 16 vCPUs (Intel Xeon)."]}}